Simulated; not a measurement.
{"material": "amorphous Nd₀.₇Al₀.₃O₁.₀₉N₀.₂₇ on InGaSb₂", "family": "amorphous insulators on silicon, germanium and other cubic channels", "design": {"channel": "InGaSb2", "host": "Nd", "guest": "Al", "share": 0.3, "nitrogen": 0.2}, "what": "one periodic stack of amorphous Nd₀.₇Al₀.₃O₁.₀₉N₀.₂₇ and InGaSb₂(001), with two interfaces", "formula": "Al21Ga24In24Nd49N22O84Sb40", "method": "A stack is periodic, with two abrupt interfaces on InGaSb₂(001), and has no native oxide, interlayer, hydrogen or fixed charge. Both of the channel's faces end in Ga and In. The insulator has just enough extra anions to take the electrons of the faces' cut bonds. The channel is an unstrained, ordered cell of eight atoms, and not a random alloy. The insulator was melted and quenched between the faces by the learned potential PET-MAD, with every mass set to 25 u, under restraints that keep the channel whole, its back bonds free of anions, the anions apart and the film unpolarised. Then r²SCAN relaxed it for up to about eight steps at one k-point, with the channel's inner planes held, and lined up the two sides by the potentials at their atoms. The insulator's edges are medians over 6 cells of the glass alone, which PET-MAD quenched and r²SCAN relaxed. They are from PBE0 with 1/ε∞ of exact exchange, in one snapshot of PET-MAD's zero-point and 300 K vibrations. The channel's edges are HSE06's at r²SCAN's lattice, with the valence edge raised as spin–orbit coupling raises r²SCAN's. The code is our DFT code, but for the channel's lattice and spin–orbit shift and the glass's ε∞, which are VASP's.", "check_against_measurements": {"summary": "This method failed its check, against internal photoemission from one group on 12 channels and photoemission from seven groups on silicon. Between channels, a change in the insulator's conduction edge over the channel's valence edge was 0.68 eV off (root mean square), where 0.5 was allowed and predicting no change gives 0.70. A change of insulator was 0.69 eV off for electrons, against 0.64, and 0.87 for holes, against 0.92. Without silica, both were about twice as far off as predicting no change. Against internal photoemission, the conduction edges of insulators other than silica lay 0.5 eV too low on silicon, on average, and 0.5 eV too high on germanium. Barriers for holes were 0.7 eV too high on average, and Al₂O₃'s and HfO₂'s on silicon 0.9 to 2.3 eV too high. Nine of the alloy channels weren't compared, SiGe among them. The channel's gap, which the barrier for electrons subtracts, is unchecked, as are the density, the permittivity and the bonds.", "properties": {}}, "known_limit": "Where our DFT code holds a lanthanide's 4f shell in the core, it uses pslibrary's PAW files with an added f projector. That projector was set by agreement with VASP, so a repeat in VASP isn't wholly independent.", "caveats": ["The potential feels no long-range field, and it sets where the ions near the interface end up, and so the interface's dipole. Melting eight pairs again in r²SCAN moved their mean barriers by up to 0.7 eV, and the standard errors leave that out.", "A stack has a gap if r²SCAN gives it over 0.3 eV at its one k-point. The others are averaged in, and the mean is unsound if they are the majority.", "The learned potential treated Nd as La. DFT has Nd with its 4f shell in the core, so the edges leave out any 4f levels.", "By our own rule, a cell is partly crystallised if its cations' strongest Bragg peak is over half a perfect crystal's. Glassy ones have 0.15 to 0.4 of it, and some lie between.", "The hybrid's gaps of these glasses can miss those of real films by about 2 eV either way. Silica's is 9.9 eV against a measured 8.9 (Afanas'ev and Stesmans, 2000)."], "caution": "Some of these results are doubtful; see the notes after them.", "this_stack": {"electron_barrier_ev": 2.497, "hole_barrier_ev": 1.347, "r2scan_gap_at_one_k_point_ev": 0.864}, "mean_of_all_stacks": {"electron_barrier_ev": 2.361, "hole_barrier_ev": 1.483, "percent_with_a_gap": 70.0}, "partly_crystallised": false, "strongest_bragg_peak_of_the_cations": 0.194, "mean_atom_of_the_channel_faces": {"bonds_to_insulator_anions": 1.938, "bonds_to_insulator_cations": 0.0, "bonds_along_the_face": 0.0, "share_with_under_four_bonds": 0.062}, "largest_force_left_ev_angstrom": 0.074, "quench_ps": 14.4, "structure_from_learned_potential": {"lattice_angstrom": [[12.697, 0.0, 0.0], [0.0, 12.697, 0.0], [0.0, 0.0, 35.26]], "sites_fractional": [["Ga", 0.0244, 0.0288, 0.4445], ["In", 0.2454, 0.2087, 0.4476], ["Ga", 0.9603, 0.4706, 0.433], ["In", 0.2796, 0.7656, 0.4542], ["Ga", 0.483, 0.9786, 0.4409], ["In", 0.7711, 0.2843, 0.4559], ["Ga", 0.5078, 0.5134, 0.4529], ["In", 0.699, 0.7165, 0.4624], ["Sb", 0.1279, 0.3706, 0.4076], ["Sb", 0.3853, 0.119, 0.3965], ["Sb", 0.1176, 0.8667, 0.4092], ["Sb", 0.385, 0.6252, 0.4055], ["Sb", 0.6134, 0.3731, 0.407], ["Sb", 0.8805, 0.1376, 0.4074], ["Sb", 0.6264, 0.8648, 0.4068], ["Sb", 0.8695, 0.6418, 0.4093], ["Ga", 0.0015, 0.2515, 0.3602], ["In", 0.2401, 0.9893, 0.3589], ["Ga", 0.9989, 0.7498, 0.3613], ["In", 0.2519, 0.5025, 0.3601], ["Ga", 0.5049, 0.2543, 0.3583], ["In", 0.7531, 0.0026, 0.3616], ["Ga", 0.502, 0.7496, 0.3603], ["In", 0.7488, 0.5014, 0.3616], ["Sb", 0.1164, 0.125, 0.3151], ["Sb", 0.3836, 0.375, 0.3151], ["Sb", 0.1164, 0.625, 0.3151], ["Sb", 0.3836, 0.875, 0.3151], ["Sb", 0.6164, 0.125, 0.3151], ["Sb", 0.8836, 0.375, 0.3151], ["Sb", 0.6164, 0.625, 0.3151], ["Sb", 0.8836, 0.875, 0.3151], ["Ga", 0.0, 0.0, 0.2701], ["In", 0.25, 0.25, 0.2701], ["Ga", 0.0, 0.5, 0.2701], ["In", 0.25, 0.75, 0.2701], ["Ga", 0.5, 0.0, 0.2701], ["In", 0.75, 0.25, 0.2701], ["Ga", 0.5, 0.5, 0.2701], ["In", 0.75, 0.75, 0.2701], ["Sb", 0.1164, 0.375, 0.2251], ["Sb", 0.3836, 0.125, 0.2251], ["Sb", 0.1164, 0.875, 0.2251], ["Sb", 0.3836, 0.625, 0.2251], ["Sb", 0.6164, 0.375, 0.2251], ["Sb", 0.8836, 0.125, 0.2251], ["Sb", 0.6164, 0.875, 0.2251], ["Sb", 0.8836, 0.625, 0.2251], ["Ga", 0.0, 0.25, 0.1801], ["In", 0.25, 0.0, 0.1801], ["Ga", 0.0, 0.75, 0.1801], ["In", 0.25, 0.5, 0.1801], ["Ga", 0.5, 0.25, 0.1801], ["In", 0.75, 0.0, 0.1801], ["Ga", 0.5, 0.75, 0.1801], ["In", 0.75, 0.5, 0.1801], ["Sb", 0.1164, 0.125, 0.135], ["Sb", 0.3836, 0.375, 0.135], ["Sb", 0.1164, 0.625, 0.135], ["Sb", 0.3836, 0.875, 0.135], ["Sb", 0.6164, 0.125, 0.135], ["Sb", 0.8836, 0.375, 0.135], ["Sb", 0.6164, 0.625, 0.135], ["Sb", 0.8836, 0.875, 0.135], ["Ga", 0.9988, 0.9987, 0.0932], ["In", 0.2549, 0.2467, 0.0895], ["Ga", 0.9991, 0.4999, 0.0925], ["In", 0.2418, 0.759, 0.0926], ["Ga", 0.5093, 0.992, 0.0883], ["In", 0.7426, 0.2562, 0.0885], ["Ga", 0.5067, 0.4968, 0.089], ["In", 0.7436, 0.7537, 0.0862], ["Sb", 0.1048, 0.3657, 0.0481], ["Sb", 0.4042, 0.132, 0.0432], ["Sb", 0.0984, 0.8698, 0.0468], ["Sb", 0.3901, 0.6442, 0.0522], ["Sb", 0.6152, 0.3701, 0.0331], ["Sb", 0.8826, 0.1206, 0.0503], ["Sb", 0.6076, 0.873, 0.0344], ["Sb", 0.8869, 0.6132, 0.0438], ["Ga", 0.0054, 0.2166, 0.0008], ["In", 0.2601, 0.9861, 0.0152], ["Ga", 0.0304, 0.7058, 0.9972], ["In", 0.2369, 0.5226, 0.0204], ["Ga", 0.5428, 0.2096, 0.9815], ["In", 0.74, 0.0301, 1.0], ["Ga", 0.4255, 0.7859, 0.9955], ["In", 0.811, 0.437, 0.9994], ["O", 0.1989, 0.259, 0.5947], ["Nd", 0.4207, 0.903, 0.6108], ["N", 0.3715, 0.9376, 0.6946], ["O", 0.3951, 0.3478, 0.6629], ["Nd", 0.5668, 0.6128, 0.74], ["O", 0.4227, 0.1358, 0.7174], ["O", 0.3057, 0.2629, 0.8768], ["Nd", 0.0875, 0.714, 0.6712], ["O", 0.0416, 0.424, 0.599], ["O", 0.8204, 0.656, 0.884], ["Al", 0.7148, 0.9377, 0.8258], ["Al", 0.4087, 0.4196, 0.7722], ["Nd", 0.2613, 0.2684, 0.9758], ["O", 0.1234, 0.3509, 0.5277], ["Nd", 0.9113, 0.0041, 0.6161], ["Nd", 0.2636, 0.4939, 0.5083], ["O", 0.1188, 0.2777, 0.6764], ["Nd", 0.7763, 0.6752, 0.8206], ["Nd", 0.4733, 0.485, 0.9486], ["N", 0.0575, 0.009, 0.8888], ["N", 0.2174, 0.0738, 0.7535], ["Nd", 0.0166, 0.9579, 0.9501], ["Nd", 0.9581, 0.8072, 0.7593], ["O", 0.5329, 0.5376, 0.6745], ["O", 0.3487, 0.0547, 0.5798], ["O", 0.3787, 0.8938, 0.463], ["Nd", 0.2843, 0.277, 0.7117], ["Nd", 0.6945, 0.2163, 0.5737], ["O", 0.8419, 0.0176, 0.9508], ["Nd", 0.9496, 0.0256, 0.8337], ["O", 0.8596, 0.6346, 0.6505], ["Al", 0.1211, 0.5389, 0.6093], ["Al", 0.5492, 0.7529, 0.8217], ["Al", 0.4013, 0.0722, 0.6737], ["Nd", 0.4275, 0.954, 0.8431], ["Nd", 0.6419, 0.5907, 0.5418], ["Al", 0.166, 0.1956, 0.6393], ["O", 0.8187, 0.8494, 0.5949], ["N", 0.8116, 0.5378, 0.5578], ["O", 0.8339, 0.8683, 0.8128], ["O", 0.9494, 0.1966, 0.5233], ["Nd", 0.6714, 0.8996, 0.5569], ["O", 0.1359, 0.6077, 0.9839], ["O", 0.9539, 0.6708, 0.8051], ["O", 0.1923, 0.6408, 0.8036], ["Nd", 0.9584, 0.3428, 0.8279], ["Nd", 0.1666, 0.9645, 0.6672], ["N", 0.9948, 0.7694, 0.9521], ["O", 0.7266, 0.7493, 0.5228], ["N", 0.5798, 0.6245, 0.8452], ["Nd", 0.2484, 0.1969, 0.8091], ["Al", 0.4847, 0.519, 0.8527], ["O", 0.0692, 0.6645, 0.6006], ["O", 0.6147, 0.3485, 0.6159], ["N", 0.6298, 0.7318, 0.6921], ["O", 0.512, 0.1608, 0.8793], ["Nd", 0.8992, 0.6999, 0.5712], ["O", 0.8878, 0.3993, 0.4689], ["O", 0.4201, 0.6846, 0.9565], ["Nd", 0.2512, 0.4509, 0.8684], ["O", 0.6101, 0.9112, 0.6216], ["Al", 0.3358, 0.9469, 0.9283], ["Nd", 0.3338, 0.5348, 0.6725], ["Al", 0.5941, 0.2722, 0.8702], ["O", 0.172, 0.3567, 0.9292], ["Al", 0.8158, 0.2986, 0.7157], ["Al", 0.0478, 0.9163, 0.5239], ["O", 0.6438, 0.2441, 0.8237], ["O", 0.506, 0.0938, 0.6419], ["N", 0.8942, 0.3741, 0.7534], ["O", 0.6969, 0.2823, 0.5082], ["O", 0.1134, 0.4394, 0.827], ["O", 0.4272, 0.4344, 0.4884], ["Nd", 0.6473, 0.99, 0.911], ["Nd", 0.1407, 0.4993, 0.7635], ["O", 0.625, 0.7554, 0.7798], ["N", 0.2806, 0.1278, 0.656], ["Nd", 0.1337, 0.159, 0.5332], ["O", 0.2345, 0.8479, 0.6211], ["Al", 0.173, 0.9464, 0.862], ["Nd", 0.023, 0.2042, 0.7457], ["Nd", 0.5462, 0.1709, 0.7666], ["O", 0.9908, 0.0156, 0.7643], ["Nd", 0.132, 0.1809, 0.8971], ["O", 0.6783, 0.824, 0.9354], ["N", 0.6536, 0.1324, 0.9642], ["O", 0.81, 0.4622, 0.8356], ["O", 0.1292, 0.8659, 0.7333], ["O", 0.185, 0.9297, 0.5259], ["Nd", 0.8153, 0.7081, 0.9439], ["O", 0.0595, 0.1102, 0.6312], ["N", 0.0992, 0.1476, 0.9689], ["O", 0.2551, 0.6746, 0.5039], ["N", 0.6079, 0.8646, 0.8501], ["N", 0.6062, 0.5912, 0.4782], ["O", 0.739, 0.5676, 0.7608], ["Nd", 0.7523, 0.4888, 0.6203], ["O", 0.3085, 0.1988, 0.5034], ["N", 0.6782, 0.0375, 0.7866], ["Nd", 0.0263, 0.4576, 0.9337], ["O", 0.138, 0.583, 0.897], ["O", 0.9666, 0.3102, 0.8953], ["Nd", 0.3956, 0.2175, 0.6018], ["O", 0.9992, 0.8849, 0.6544], ["Al", 0.6333, 0.0302, 0.6464], ["O", 0.3928, 0.4739, 0.8184], ["O", 0.4141, 0.788, 0.8171], ["O", 0.4357, 0.7542, 0.7344], ["O", 0.6227, 0.5827, 0.9352], ["O", 0.2573, 0.7135, 0.6985], ["O", 0.5433, 0.4256, 0.7564], ["O", 0.6553, 0.0061, 0.6946], ["O", 0.5155, 0.2073, 0.5533], ["N", 0.7652, 0.0499, 0.8612], ["Nd", 0.3685, 0.0009, 0.5188], ["O", 0.9989, 0.0115, 0.5571], ["Nd", 0.7162, 0.3964, 0.7853], ["O", 0.8589, 0.1858, 0.8035], ["O", 0.96, 0.9777, 0.4895], ["O", 0.3899, 0.2793, 0.7759], ["O", 0.6882, 0.2551, 0.7328], ["O", 0.159, 0.3143, 0.7611], ["O", 0.0285, 0.7863, 0.5362], ["N", 0.2304, 0.5054, 0.5747], ["Nd", 0.9445, 0.2904, 0.6452], ["Nd", 0.1952, 0.7555, 0.5621], ["Nd", 0.8318, 0.198, 0.9258], ["Nd", 0.9169, 0.3844, 0.537], ["Nd", 0.2368, 0.7099, 0.9349], ["Nd", 0.5755, 0.3555, 0.6775], ["O", 0.8245, 0.8624, 0.7215], ["Nd", 0.8048, 0.0446, 0.7327], ["O", 0.3977, 0.5512, 0.8927], ["O", 0.4795, 0.8787, 0.5524], ["N", 0.7999, 0.3945, 0.6762], ["N", 0.8941, 0.185, 0.6994], ["Al", 0.3724, 0.7883, 0.6911], ["O", 0.4428, 0.2666, 0.9463], ["O", 0.4318, 0.7278, 0.6505], ["Nd", 0.7727, 0.7957, 0.6614], ["O", 0.4392, 0.0017, 0.7758], ["O", 0.7059, 0.2928, 0.8993], ["O", 0.8394, 0.3194, 0.5911], ["O", 0.1548, 0.5442, 0.6573], ["Nd", 0.5059, 0.2499, 0.4928], ["O", 0.3189, 0.0916, 0.9289], ["Al", 0.3473, 0.0253, 0.7397], ["O", 0.9094, 0.3122, 0.9769], ["Nd", 0.8667, 0.5411, 0.7149], ["Al", 0.126, 0.9688, 0.7688], ["O", 0.2637, 0.0499, 0.849], ["O", 0.465, 0.928, 0.9099], ["O", 0.0195, 0.6411, 0.7258], ["O", 0.5475, 0.4046, 0.873], ["O", 0.1246, 0.1126, 0.4679], ["Al", 0.902, 0.0681, 0.5246], ["N", 0.1251, 0.8869, 0.8149], ["N", 0.2467, 0.8626, 0.8968], ["N", 0.3161, 0.4732, 0.7354], ["Nd", 0.0757, 0.7028, 0.8472], ["Nd", 0.578, 0.8826, 0.7362], ["Al", 0.7375, 0.1375, 0.8207], ["O", 0.5137, 0.0663, 0.4815], ["O", 0.3291, 0.4371, 0.9822], ["Nd", 0.2763, 0.7644, 0.7719], ["Al", 0.1574, 0.3795, 0.5747], ["N", 0.322, 0.8787, 0.9761], ["O", 0.7387, 0.0941, 0.6242], ["O", 0.8485, 0.5098, 0.9473], ["Nd", 0.545, 0.7327, 0.9066], ["O", 0.0728, 0.1888, 0.8305], ["Nd", 0.7287, 0.485, 0.8932], ["Al", 0.5595, 0.6657, 0.653], ["O", 0.7785, 0.048, 0.5434], ["O", 0.6268, 0.6425, 0.6096], ["Al", 0.3967, 0.1889, 0.9048]]}, "structure_after_r2scan": {"lattice_angstrom": [[12.697, 0.0, 0.0], [0.0, 12.697, 0.0], [0.0, 0.0, 35.26]], "sites_fractional": [["Ga", 0.0264, 0.0294, 0.4448], ["In", 0.2521, 0.211, 0.4479], ["Ga", 0.9615, 0.4711, 0.436], ["In", 0.2846, 0.7653, 0.4569], ["Ga", 0.4796, 0.9839, 0.4414], ["In", 0.7797, 0.2835, 0.461], ["Ga", 0.5123, 0.5055, 0.4555], ["In", 0.688, 0.7155, 0.4624], ["Sb", 0.1263, 0.3693, 0.4078], ["Sb", 0.3862, 0.1216, 0.3954], ["Sb", 0.1189, 0.8647, 0.4106], ["Sb", 0.3889, 0.6235, 0.4077], ["Sb", 0.6191, 0.3685, 0.409], ["Sb", 0.8812, 0.1389, 0.4084], ["Sb", 0.6209, 0.8655, 0.4074], ["Sb", 0.8696, 0.6402, 0.4103], ["Ga", 0.001, 0.2515, 0.3605], ["In", 0.2396, 0.9888, 0.36], ["Ga", 0.9988, 0.7487, 0.362], ["In", 0.2523, 0.5038, 0.3616], ["Ga", 0.508, 0.2566, 0.3587], ["In", 0.7527, 0.0021, 0.3628], ["Ga", 0.5001, 0.7485, 0.3608], ["In", 0.7485, 0.5005, 0.3627], ["Sb", 0.1164, 0.125, 0.3151], ["Sb", 0.3836, 0.375, 0.3151], ["Sb", 0.1164, 0.625, 0.3151], ["Sb", 0.3836, 0.875, 0.3151], ["Sb", 0.6164, 0.125, 0.3151], ["Sb", 0.8836, 0.375, 0.3151], ["Sb", 0.6164, 0.625, 0.3151], ["Sb", 0.8836, 0.875, 0.3151], ["Ga", 0.0, 0.0, 0.2701], ["In", 0.25, 0.25, 0.2701], ["Ga", 0.0, 0.5, 0.2701], ["In", 0.25, 0.75, 0.2701], ["Ga", 0.5, 0.0, 0.2701], ["In", 0.75, 0.25, 0.2701], ["Ga", 0.5, 0.5, 0.2701], ["In", 0.75, 0.75, 0.2701], ["Sb", 0.1164, 0.375, 0.2251], ["Sb", 0.3836, 0.125, 0.2251], ["Sb", 0.1164, 0.875, 0.2251], ["Sb", 0.3836, 0.625, 0.2251], ["Sb", 0.6164, 0.375, 0.2251], ["Sb", 0.8836, 0.125, 0.2251], ["Sb", 0.6164, 0.875, 0.2251], ["Sb", 0.8836, 0.625, 0.2251], ["Ga", 0.0, 0.25, 0.1801], ["In", 0.25, 0.0, 0.1801], ["Ga", 0.0, 0.75, 0.1801], ["In", 0.25, 0.5, 0.1801], ["Ga", 0.5, 0.25, 0.1801], ["In", 0.75, 0.0, 0.1801], ["Ga", 0.5, 0.75, 0.1801], ["In", 0.75, 0.5, 0.1801], ["Sb", 0.1164, 0.125, 0.135], ["Sb", 0.3836, 0.375, 0.135], ["Sb", 0.1164, 0.625, 0.135], ["Sb", 0.3836, 0.875, 0.135], ["Sb", 0.6164, 0.125, 0.135], ["Sb", 0.8836, 0.375, 0.135], ["Sb", 0.6164, 0.625, 0.135], ["Sb", 0.8836, 0.875, 0.135], ["Ga", 0.9974, 0.9978, 0.0916], ["In", 0.2565, 0.2474, 0.0887], ["Ga", 0.9971, 0.501, 0.0915], ["In", 0.2425, 0.76, 0.0916], ["Ga", 0.5042, 0.9961, 0.0867], ["In", 0.7434, 0.2552, 0.0876], ["Ga", 0.5067, 0.4995, 0.0871], ["In", 0.7428, 0.753, 0.0847], ["Sb", 0.1085, 0.369, 0.0467], ["Sb", 0.3929, 0.129, 0.0393], ["Sb", 0.1042, 0.8751, 0.0452], ["Sb", 0.39, 0.6481, 0.0492], ["Sb", 0.6155, 0.3683, 0.0319], ["Sb", 0.8802, 0.1187, 0.0478], ["Sb", 0.6023, 0.8744, 0.034], ["Sb", 0.8903, 0.6163, 0.0418], ["Ga", 0.0124, 0.2156, 0.001], ["In", 0.2274, 0.0156, 0.002], ["Ga", 0.0282, 0.7225, 0.9946], ["In", 0.2307, 0.5339, 0.0162], ["Ga", 0.5311, 0.2095, 0.9799], ["In", 0.7294, 0.0325, 0.9969], ["Ga", 0.4092, 0.7962, 0.992], ["In", 0.8119, 0.4404, 0.9974], ["O", 0.2022, 0.2435, 0.5916], ["Nd", 0.4359, 0.9083, 0.6094], ["N", 0.3788, 0.9352, 0.6955], ["O", 0.3954, 0.3439, 0.6641], ["Nd", 0.5695, 0.6163, 0.7393], ["O", 0.4242, 0.1356, 0.7174], ["O", 0.2986, 0.2614, 0.8723], ["Nd", 0.0779, 0.7007, 0.6711], ["O", 0.053, 0.4208, 0.5972], ["O", 0.7956, 0.6614, 0.883], ["Al", 0.7059, 0.9403, 0.8226], ["Al", 0.4034, 0.4184, 0.7718], ["Nd", 0.2611, 0.2804, 0.9725], ["O", 0.1332, 0.3551, 0.5267], ["Nd", 0.9223, 0.9955, 0.616], ["Nd", 0.2747, 0.498, 0.5139], ["O", 0.1263, 0.2822, 0.6706], ["Nd", 0.7704, 0.6831, 0.8194], ["Nd", 0.4668, 0.4933, 0.9433], ["N", 0.0516, 0.0048, 0.8867], ["N", 0.2183, 0.0714, 0.7539], ["Nd", 0.9987, 0.962, 0.9467], ["Nd", 0.9657, 0.8041, 0.7611], ["O", 0.5273, 0.5384, 0.6763], ["O", 0.361, 0.0559, 0.5806], ["O", 0.3768, 0.8982, 0.4638], ["Nd", 0.2787, 0.2691, 0.7106], ["Nd", 0.7003, 0.2183, 0.5765], ["O", 0.8343, 0.0335, 0.948], ["Nd", 0.942, 0.0224, 0.8328], ["O", 0.8826, 0.6485, 0.6512], ["Al", 0.1389, 0.5312, 0.6096], ["Al", 0.5408, 0.7547, 0.8193], ["Al", 0.4053, 0.0693, 0.6742], ["Nd", 0.4107, 0.9439, 0.8408], ["Nd", 0.6652, 0.608, 0.5447], ["Al", 0.1691, 0.1869, 0.6376], ["O", 0.8223, 0.8473, 0.5965], ["N", 0.8301, 0.5446, 0.5609], ["O", 0.8249, 0.8699, 0.8088], ["O", 0.9502, 0.2066, 0.5205], ["Nd", 0.6827, 0.9067, 0.5578], ["O", 0.1403, 0.6337, 0.9814], ["O", 0.9467, 0.6751, 0.8071], ["O", 0.1892, 0.6341, 0.7995], ["Nd", 0.949, 0.3429, 0.8277], ["Nd", 0.177, 0.9546, 0.6652], ["N", 0.9707, 0.781, 0.9518], ["O", 0.7208, 0.7629, 0.52], ["N", 0.5708, 0.628, 0.8438], ["Nd", 0.2425, 0.1977, 0.8064], ["Al", 0.4743, 0.5236, 0.8513], ["O", 0.0907, 0.6584, 0.6004], ["O", 0.6294, 0.3476, 0.6206], ["N", 0.6331, 0.7283, 0.6915], ["O", 0.5098, 0.1674, 0.878], ["Nd", 0.9173, 0.6987, 0.5827], ["O", 0.8909, 0.4038, 0.4729], ["O", 0.4158, 0.6956, 0.9523], ["Nd", 0.2435, 0.4452, 0.867], ["O", 0.6199, 0.9072, 0.6213], ["Al", 0.3305, 0.9469, 0.9241], ["Nd", 0.3332, 0.5297, 0.6753], ["Al", 0.5914, 0.2783, 0.8686], ["O", 0.1647, 0.3469, 0.9253], ["Al", 0.8145, 0.3002, 0.7167], ["Al", 0.0486, 0.9267, 0.5266], ["O", 0.6425, 0.2486, 0.8217], ["O", 0.5128, 0.088, 0.643], ["N", 0.8871, 0.3742, 0.7567], ["O", 0.6951, 0.2782, 0.5103], ["O", 0.1075, 0.4298, 0.8258], ["O", 0.4265, 0.4248, 0.4884], ["Nd", 0.6396, 0.9965, 0.9067], ["Nd", 0.136, 0.4903, 0.7625], ["O", 0.6199, 0.7601, 0.7782], ["N", 0.284, 0.123, 0.6564], ["Nd", 0.1333, 0.1629, 0.5296], ["O", 0.2554, 0.8568, 0.6177], ["Al", 0.1656, 0.9424, 0.8594], ["Nd", 0.0099, 0.199, 0.7522], ["Nd", 0.5448, 0.1744, 0.766], ["O", 0.9899, 0.012, 0.7651], ["Nd", 0.1314, 0.1736, 0.8928], ["O", 0.6774, 0.8347, 0.9335], ["N", 0.6431, 0.1352, 0.9609], ["O", 0.8045, 0.4595, 0.8361], ["O", 0.1302, 0.8639, 0.7326], ["O", 0.186, 0.9441, 0.5268], ["Nd", 0.8026, 0.7062, 0.9427], ["O", 0.0617, 0.1014, 0.6345], ["N", 0.1117, 0.1347, 0.9719], ["O", 0.2585, 0.6794, 0.5078], ["N", 0.5976, 0.8681, 0.8475], ["N", 0.607, 0.5853, 0.4818], ["O", 0.7384, 0.5719, 0.7613], ["Nd", 0.7617, 0.4789, 0.621], ["O", 0.3104, 0.191, 0.5036], ["N", 0.6753, 0.0409, 0.7829], ["Nd", 0.0168, 0.448, 0.9282], ["O", 0.1324, 0.5779, 0.8949], ["O", 0.9593, 0.3045, 0.8937], ["Nd", 0.3971, 0.2151, 0.6044], ["O", 0.0212, 0.8706, 0.6466], ["Al", 0.6417, 0.0259, 0.6461], ["O", 0.3834, 0.4702, 0.8185], ["O", 0.4059, 0.7866, 0.8111], ["O", 0.4332, 0.7452, 0.7311], ["O", 0.6166, 0.5905, 0.9354], ["O", 0.2546, 0.7193, 0.694], ["O", 0.5376, 0.4332, 0.7568], ["O", 0.6689, 0.9876, 0.693], ["O", 0.5216, 0.2199, 0.5582], ["N", 0.7595, 0.0489, 0.8579], ["Nd", 0.3736, 0.005, 0.52], ["O", 0.0002, 0.0278, 0.5579], ["Nd", 0.7115, 0.4039, 0.7846], ["O", 0.8607, 0.1805, 0.802], ["O", 0.9638, 0.9857, 0.4909], ["O", 0.3866, 0.2779, 0.7751], ["O", 0.6787, 0.27, 0.7307], ["O", 0.1525, 0.3046, 0.7585], ["O", 0.0286, 0.8013, 0.5435], ["N", 0.2505, 0.4887, 0.5781], ["Nd", 0.9498, 0.2833, 0.6488], ["Nd", 0.1966, 0.7711, 0.564], ["Nd", 0.8233, 0.21, 0.9274], ["Nd", 0.9306, 0.3912, 0.5415], ["Nd", 0.2424, 0.7045, 0.9289], ["Nd", 0.569, 0.3613, 0.6797], ["O", 0.8508, 0.861, 0.7167], ["Nd", 0.8086, 0.0333, 0.7331], ["O", 0.3838, 0.5555, 0.8907], ["O", 0.4937, 0.8909, 0.5507], ["N", 0.8205, 0.3997, 0.6774], ["N", 0.8903, 0.1821, 0.7025], ["Al", 0.3745, 0.7859, 0.6874], ["O", 0.4322, 0.2713, 0.9438], ["O", 0.4393, 0.7309, 0.6474], ["Nd", 0.7713, 0.8004, 0.6625], ["O", 0.4416, 0.0056, 0.7765], ["O", 0.701, 0.3013, 0.8979], ["O", 0.8471, 0.3191, 0.5927], ["O", 0.1591, 0.5383, 0.6581], ["Nd", 0.5107, 0.251, 0.4977], ["O", 0.3117, 0.093, 0.9242], ["Al", 0.349, 0.0258, 0.7404], ["O", 0.9182, 0.3132, 0.975], ["Nd", 0.8686, 0.5409, 0.7177], ["Al", 0.1261, 0.9665, 0.7681], ["O", 0.2524, 0.0499, 0.8464], ["O", 0.461, 0.9299, 0.9069], ["O", 0.0242, 0.6312, 0.7284], ["O", 0.5405, 0.4112, 0.8733], ["O", 0.1267, 0.1174, 0.4652], ["Al", 0.9021, 0.0791, 0.5247], ["N", 0.1168, 0.8799, 0.8129], ["N", 0.2496, 0.8584, 0.8906], ["N", 0.3079, 0.4702, 0.7358], ["Nd", 0.0839, 0.6993, 0.8435], ["Nd", 0.5667, 0.8836, 0.7349], ["Al", 0.7351, 0.1389, 0.818], ["O", 0.5104, 0.0738, 0.481], ["O", 0.3184, 0.4519, 0.9759], ["Nd", 0.2705, 0.7549, 0.7649], ["Al", 0.1687, 0.3699, 0.5747], ["N", 0.3064, 0.8875, 0.9718], ["O", 0.7473, 0.0878, 0.6231], ["O", 0.8416, 0.5059, 0.9434], ["Nd", 0.5488, 0.742, 0.9048], ["O", 0.0669, 0.187, 0.8287], ["Nd", 0.7164, 0.4923, 0.891], ["Al", 0.5621, 0.6616, 0.6526], ["O", 0.7777, 0.0569, 0.5422], ["O", 0.6348, 0.6283, 0.6113], ["Al", 0.391, 0.1919, 0.9015]]}, "definitions": "The barrier for holes is the channel's valence edge less the insulator's, and that for electrons is the insulator's conduction edge less the channel's. By our own rule, the glass's valence edge passes over one filled level for every 20 anions, which in oxides usually puts it 0.2 to 0.7 eV under the highest, and with nitrogen can put it further. Its conduction edge passes over up to as many empty levels that are spread over fewer than ten atoms.", "notes_on_the_results": {"caveats": ["The channel has next to no gap in this calculation, and any that the real one has would lower the barrier for electrons."]}, "run_times": ["r²SCAN and HSE06 on the channel's crystal in our DFT code (8 atoms): 296 s on 16 vCPUs (Intel Xeon).", "melt, quench and vibrations of the glass with PET-MAD, 6 runs (104 atoms): 889 to 1,628 s each on 4 vCPUs (Intel Xeon).", "r²SCAN relaxation of the glass in our DFT code, 6 runs (104 atoms): 188 to 490 s each on 16 vCPUs (AMD EPYC).", "levels of the glass in our DFT code, once with HSE06 and twice with dielectric-dependent PBE0, 6 runs (104 atoms): 251 to 477 s each on 16 vCPUs (AMD EPYC).", "melt and quench of the insulator on the channel with PET-MAD, 10 runs (264 atoms): 1,283 to 1,765 s each on 16 vCPUs (AMD EPYC).", "r²SCAN relaxation of the stack in our DFT code, 10 runs (264 atoms): 580 to 1,126 s each on 16 vCPUs (AMD EPYC, Intel Xeon)."]}